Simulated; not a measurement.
{"material": "monolayer BiOI on TaN(110)", "family": "contacts to monolayer semiconductors", "design": {"channel": "BiOI", "contact": "TaN", "face": "(110)"}, "system": "monolayer BiOI on TaN(110)", "channel": "BiOI", "contact": "TaN", "contact_structure": "rock salt", "contact_face": "(110)", "method": "One unstrained sheet on a slab of the contact, relaxed in r²SCAN+rVV10 by our DFT code, with 0.1 eV of Gaussian smearing, from a structure that the learned potential PET-MAD had chosen and relaxed. The Fermi level and the electrostatic potential are from r²SCAN+rVV10 single points in our DFT code. The work of separation is from r²SCAN+rVV10 single points on the whole and its two parts, in our DFT code. The free sheet's HSE06 band edges, from our DFT code, with spin–orbit shifts from HSE06 runs with and without the coupling in our DFT code, are placed by the electrostatic potential at the sheet's innermost atoms. The values are the cells' weighted mean. The check against measurements used spin–orbit shifts from r²SCAN+rVV10 in VASP, and wasn't repeated with the shifts that are used here.", "check_against_measurements": {"summary": "Against published spectra of 18 monolayers on clean conductors (such as those of Bruix et al.), hole barriers were 0.20 eV off (root mean square, and 0.64 at worst), and the change from one channel to another 0.13 eV off, while three monolayer transistors' electron barriers (Xing et al. and Liu et al.) were 0.16 to 0.63 eV under the calculated ones. The change from one contact to another is much less sure: in those spectra it was 0.23 eV off, no better than predicting no change (0.20), and in devices, mostly of thicker flakes that were calculated as one sheet, it was 0.34 eV off against 0.42, a gain that rests on one laboratory's series, with only 5 of 14 large calculated changes measured at half their size or more. One more measured contact gave no result, as its relaxation didn't settle. A later comparison, with one spectrum each of MoSSe, WSSe, PtTe₂, phosphorene, arsenene and PbI₂ (such as that of Sakano et al.), was worse: their hole barriers were 0.38 eV off (0.73 for phosphorene), and a change of channel 0.41 eV, against 0.73 for predicting none. Beyond those, only the dichalcogenides of Mo and W, PtSe₂, InSe and GaSe were compared. The other properties, the metallic compounds and most of the other contacts weren't.", "properties": {"electron barrier": {"bar": "missed, with an error of 0.23 eV in a change of contact in spectra, against 0.20 for predicting no change, though it met the bar in devices and, over all the spectra, for a change of channel", "least_change_taken_as_resolved": "0.45 eV"}, "hole barrier": {"bar": "missed, with an error of 0.23 eV in a change of contact in spectra, against 0.20 for predicting no change, though it met the bar in devices and, over all the spectra, for a change of channel", "least_change_taken_as_resolved": "0.45 eV"}}, "failed": {"a barrier's change between two contacts, against spectra": "an error in a change of 0.23 eV, against a bar of 0.40 and 0.20 for predicting no change, though it beat that against devices"}}, "limits": "This is an ideal, clean and static contact to an undoped sheet, unlike a metal that is evaporated straight onto one. The free sheet's edges are moved rigidly, which leaves out the contact's screening of the gap and the mixing of their states. Barriers read from transistors can be far lower. Only pure Fe, Co and Ni have spin, and no charge density wave is looked for, though a contact's free top layer can relax into one. The sheet can shift one thin slab's work function by up to about 0.3 eV.", "caution": "Some of these results are doubtful; see the notes after them.", "definitions": "The electron barrier is the sheet's conduction edge less the Fermi level, and the hole barrier the Fermi level less its valence edge. The spacing is between the two facing planes of atoms. The work of separation parts the two without letting either relax.", "free_sheet": {"structure": "matlockite type", "lattice_A": [3.984, 3.984], "ionisation_energy_eV": 6.767, "electron_affinity_eV": 4.824}, "values": {"electron_barrier_eV": -0.744, "hole_barrier_eV": 2.687, "work_function_of_slab_underside_eV": null, "vacuum_level_change_on_adding_sheet_eV": null, "rigid_work_of_separation_J_per_m2": 1.154, "spacing_between_outer_planes_A": 2.653}, "cells": [{"contact_thickness": "6 planes", "contact_strains": [0.0155, -0.0426], "area_A2": 79.38, "weight": 0.5, "values": {"electron_barrier_eV": -0.743, "hole_barrier_eV": 2.686, "work_function_of_slab_underside_eV": null, "vacuum_level_change_on_adding_sheet_eV": null, "rigid_work_of_separation_J_per_m2": 1.149, "spacing_between_outer_planes_A": 2.658}, "largest_force_eV_per_A": 0.019, "structure_from_learned_potential": {"cell_A": [[3.984, 7.969, 0.0], [-7.969, 3.984, 0.0], [0.0, 0.0, 31.228]], "symbols": ["Bi", "I", "Bi", "O", "O", "I", "Bi", "I", "Bi", "O", "O", "I", "Bi", "I", "Bi", "O", "O", "I", "Bi", "I", "Bi", "O", "O", "I", "Bi", "I", "Bi", "O", "O", "I", "Ta", "Ta", "Ta", "Ta", "Ta", "Ta", "N", "N", "N", "N", "N", "N", "Ta", "Ta", "Ta", "Ta", "Ta", "Ta", "N", "N", "N", "N", "N", "N", "Ta", "Ta", "Ta", "Ta", "Ta", "Ta", "N", "N", "N", "N", "N", "N", "Ta", "Ta", "Ta", "Ta", "Ta", "Ta", "N", "N", "N", "N", "N", "N", "Ta", "Ta", "Ta", "Ta", "Ta", "Ta", "N", "N", "N", "N", "N", "N", "Ta", "Ta", "Ta", "Ta", "Ta", "Ta", "N", "N", "N", "N", "N", "N"], "positions_A": [[-4.306, 10.598, 22.348], [-2.33, 12.624, 24.217], [-2.352, 12.66, 19.928], [-4.296, 12.599, 21.111], [-2.32, 10.617, 21.051], [-4.091, 10.91, 17.751], [-4.322, 14.619, 22.394], [-2.334, 16.609, 24.216], [-2.389, 16.619, 19.933], [-4.347, 16.626, 21.113], [-2.317, 14.646, 21.12], [-4.319, 14.612, 18.169], [-0.351, 6.685, 22.35], [1.664, 8.625, 24.216], [1.711, 8.629, 19.934], [-0.36, 8.629, 21.058], [1.656, 6.643, 21.111], [-0.556, 6.364, 17.755], [-0.346, 10.639, 22.331], [1.659, 12.609, 24.22], [1.675, 12.589, 19.931], [-0.335, 12.622, 21.124], [1.644, 10.596, 21.119], [-0.097, 10.336, 17.464], [-0.329, 14.614, 22.33], [1.658, 16.602, 24.228], [1.656, 16.608, 19.912], [-0.311, 16.613, 21.056], [1.649, 14.625, 21.053], [-0.571, 14.915, 17.463], [1.916, 3.805, 14.951], [0.047, 0.088, 14.972], [-0.715, 5.222, 14.974], [-2.577, 1.5, 14.949], [-3.242, 6.783, 14.909], [-5.392, 2.508, 14.912], [-4.32, 4.645, 14.926], [-2.329, 8.631, 15.196], [0.973, 1.939, 15.201], [2.948, 5.896, 14.954], [-1.642, 3.367, 15.202], [0.367, 7.382, 14.956], [-3.622, 9.29, 13.619], [-5.678, 5.321, 13.645], [1.654, 6.638, 13.683], [-0.334, 2.657, 13.628], [-1.031, 7.98, 13.619], [-2.959, 3.977, 13.648], [-1.969, 5.964, 13.361], [0.008, 9.964, 13.377], [-4.655, 7.303, 13.375], [-2.676, 11.299, 13.362], [0.667, 4.671, 13.388], [2.654, 8.605, 13.386], [-5.313, 2.656, 11.692], [-3.32, 6.641, 11.692], [0.0, 0.0, 11.692], [1.992, 3.984, 11.692], [-2.656, 1.328, 11.692], [-0.664, 5.313, 11.692], [0.332, 7.305, 11.98], [-1.66, 3.32, 11.98], [-2.324, 8.633, 11.98], [-4.316, 4.648, 11.98], [2.988, 5.977, 11.98], [0.996, 1.992, 11.98], [-2.988, 3.984, 10.356], [-0.996, 7.969, 10.356], [-5.645, 5.313, 10.356], [-3.652, 9.297, 10.356], [-0.332, 2.656, 10.356], [1.66, 6.641, 10.356], [2.656, 8.633, 10.079], [0.664, 4.648, 10.079], [0.0, 9.961, 10.079], [-1.992, 5.977, 10.079], [-2.656, 11.289, 10.079], [-4.648, 7.305, 10.079], [-0.664, 5.313, 8.452], [1.328, 9.297, 8.452], [-3.32, 6.641, 8.452], [-1.328, 10.625, 8.452], [1.992, 3.984, 8.452], [3.984, 7.969, 8.452], [0.996, 1.992, 8.694], [2.988, 5.977, 8.694], [-1.66, 3.32, 8.694], [0.332, 7.305, 8.694], [-4.316, 4.648, 8.694], [-2.324, 8.633, 8.694], [1.66, 6.641, 7.144], [-0.332, 2.656, 7.144], [-0.996, 7.969, 7.144], [-2.988, 3.984, 7.144], [-3.652, 9.297, 7.144], [-5.645, 5.313, 7.144], [-4.648, 7.305, 7.0], [-2.656, 11.289, 7.0], [0.664, 4.648, 7.0], [2.656, 8.633, 7.0], [-1.992, 5.977, 7.0], [0.0, 9.961, 7.0]]}, "structure_after_dft": {"cell_A": [[3.984, 7.969, 0.0], [-7.969, 3.984, 0.0], [0.0, 0.0, 31.228]], "symbols": ["Bi", "I", "Bi", "O", "O", "I", "Bi", "I", "Bi", "O", "O", "I", "Bi", "I", "Bi", "O", "O", "I", "Bi", "I", "Bi", "O", "O", "I", "Bi", "I", "Bi", "O", "O", "I", "Ta", "Ta", "Ta", "Ta", "Ta", "Ta", "N", "N", "N", "N", "N", "N", "Ta", "Ta", "Ta", "Ta", "Ta", "Ta", "N", "N", "N", "N", "N", "N", "Ta", "Ta", "Ta", "Ta", "Ta", "Ta", "N", "N", "N", "N", "N", "N", "Ta", "Ta", "Ta", "Ta", "Ta", "Ta", "N", "N", "N", "N", "N", "N", "Ta", "Ta", "Ta", "Ta", "Ta", "Ta", "N", "N", "N", "N", "N", "N", "Ta", "Ta", "Ta", "Ta", "Ta", "Ta", "N", "N", "N", "N", "N", "N"], "positions_A": [[-4.302, 10.595, 22.269], [-2.326, 12.632, 24.093], [-2.311, 12.637, 19.843], [-4.293, 12.589, 21.022], [-2.302, 10.619, 20.978], [-4.128, 10.901, 17.728], [-4.318, 14.612, 22.276], [-2.339, 16.606, 24.102], [-2.401, 16.637, 19.83], [-4.343, 16.634, 21.022], [-2.293, 14.646, 21.031], [-4.318, 14.611, 18.175], [-0.35, 6.674, 22.268], [1.671, 8.632, 24.102], [1.734, 8.601, 19.83], [-0.379, 8.607, 20.98], [1.659, 6.642, 21.053], [-0.525, 6.367, 17.725], [-0.329, 10.614, 22.264], [1.658, 12.607, 24.093], [1.644, 12.601, 19.843], [-0.334, 12.619, 21.076], [1.626, 10.592, 21.031], [-0.099, 10.345, 17.442], [-0.338, 14.624, 22.264], [1.658, 16.604, 24.133], [1.659, 16.604, 19.823], [-0.288, 16.631, 20.98], [1.635, 14.619, 20.977], [-0.568, 14.892, 17.442], [1.875, 3.731, 14.993], [0.083, 0.152, 15.053], [-0.747, 5.16, 15.052], [-2.54, 1.583, 14.993], [-3.205, 6.842, 14.944], [-5.428, 2.456, 14.944], [-4.315, 4.651, 14.87], [-2.324, 8.634, 15.274], [0.971, 1.932, 15.28], [2.966, 5.917, 14.922], [-1.635, 3.381, 15.28], [0.357, 7.37, 14.922], [-3.615, 9.277, 13.631], [-5.691, 5.337, 13.669], [1.658, 6.638, 13.722], [-0.332, 2.656, 13.609], [-1.034, 7.988, 13.632], [-2.943, 3.958, 13.668], [-1.96, 5.948, 13.411], [0.005, 9.962, 13.401], [-4.654, 7.303, 13.402], [-2.69, 11.317, 13.411], [0.666, 4.711, 13.431], [2.653, 8.568, 13.434], [-5.313, 2.656, 11.731], [-3.32, 6.641, 11.731], [0.0, 0.0, 11.731], [1.992, 3.984, 11.731], [-2.656, 1.328, 11.731], [-0.664, 5.313, 11.731], [0.332, 7.305, 11.995], [-1.66, 3.32, 11.995], [-2.324, 8.633, 11.995], [-4.316, 4.648, 11.995], [2.988, 5.977, 11.995], [0.996, 1.992, 11.995], [-2.988, 3.984, 10.411], [-0.996, 7.969, 10.411], [-5.645, 5.313, 10.411], [-3.652, 9.297, 10.411], [-0.332, 2.656, 10.411], [1.66, 6.641, 10.411], [2.656, 8.633, 10.135], [0.664, 4.648, 10.135], [0.0, 9.961, 10.135], [-1.992, 5.977, 10.135], [-2.656, 11.289, 10.135], [-4.648, 7.305, 10.135], [-0.664, 5.313, 8.482], [1.328, 9.297, 8.482], [-3.32, 6.641, 8.482], [-1.328, 10.625, 8.482], [1.992, 3.984, 8.482], [3.984, 7.969, 8.482], [0.996, 1.992, 8.743], [2.988, 5.977, 8.743], [-1.66, 3.32, 8.743], [0.332, 7.305, 8.743], [-4.316, 4.648, 8.743], [-2.324, 8.633, 8.743], [1.66, 6.641, 7.18], [-0.332, 2.656, 7.18], [-0.996, 7.969, 7.18], [-2.988, 3.984, 7.18], [-3.652, 9.297, 7.18], [-5.645, 5.313, 7.18], [-4.648, 7.305, 6.998], [-2.656, 11.289, 6.998], [0.664, 4.648, 6.998], [2.656, 8.633, 6.998], [-1.992, 5.977, 6.998], [0.0, 9.961, 6.998]]}}, {"contact_thickness": "7 planes", "contact_strains": [0.0155, -0.0426], "area_A2": 79.38, "weight": 0.5, "values": {"electron_barrier_eV": -0.745, "hole_barrier_eV": 2.688, "work_function_of_slab_underside_eV": null, "vacuum_level_change_on_adding_sheet_eV": null, "rigid_work_of_separation_J_per_m2": 1.158, "spacing_between_outer_planes_A": 2.649}, "largest_force_eV_per_A": 0.008, "structure_from_learned_potential": {"cell_A": [[3.984, 7.969, 0.0], [-7.969, 3.984, 0.0], [0.0, 0.0, 32.799]], "symbols": ["Bi", "I", "Bi", "O", "O", "I", "Bi", "I", "Bi", "O", "O", "I", "Bi", "I", "Bi", "O", "O", "I", "Bi", "I", "Bi", "O", "O", "I", "Bi", "I", "Bi", "O", "O", "I", "Ta", "Ta", "Ta", "Ta", "Ta", "Ta", "N", "N", "N", "N", "N", "N", "Ta", "Ta", "Ta", "Ta", "Ta", "Ta", "N", "N", "N", "N", "N", "N", "Ta", "Ta", "Ta", "Ta", "Ta", "Ta", "N", "N", "N", "N", "N", "N", "Ta", "Ta", "Ta", "Ta", "Ta", "Ta", "N", "N", "N", "N", "N", "N", "Ta", "Ta", "Ta", "Ta", "Ta", "Ta", "N", "N", "N", "N", "N", "N", "Ta", "Ta", "Ta", "Ta", "Ta", "Ta", "N", "N", "N", "N", "N", "N", "Ta", "Ta", "Ta", "Ta", "Ta", "Ta", "N", "N", "N", "N", "N", "N"], "positions_A": [[-4.999, 4.036, 23.92], [-2.983, 5.976, 25.787], [-2.936, 5.98, 21.506], [-5.008, 5.98, 22.628], [-2.992, 3.994, 22.682], [-5.211, 3.713, 19.322], [-4.992, 7.99, 23.903], [-2.987, 9.961, 25.789], [-2.974, 9.94, 21.502], [-4.983, 9.973, 22.696], [-3.003, 7.947, 22.691], [-4.744, 7.679, 19.03], [-0.992, 0.012, 23.899], [0.994, 1.999, 25.799], [0.992, 2.007, 21.483], [-0.974, 2.011, 22.625], [0.986, 0.022, 22.621], [-1.239, 0.316, 19.029], [-0.984, 3.964, 23.919], [0.992, 5.993, 25.788], [0.97, 6.025, 21.499], [-0.974, 5.966, 22.683], [1.002, 3.984, 22.623], [-0.772, 4.274, 19.324], [-1.0, 7.986, 23.963], [0.987, 9.977, 25.786], [0.932, 9.986, 21.502], [-1.026, 9.994, 22.682], [1.005, 8.013, 22.689], [-0.998, 7.978, 19.739], [1.915, 3.84, 16.482], [0.077, 0.141, 16.48], [-0.617, 5.401, 16.543], [-2.731, 1.153, 16.522], [-3.242, 6.812, 16.52], [-5.361, 2.569, 16.546], [-4.277, 4.73, 16.529], [-2.305, 8.683, 16.767], [0.993, 1.992, 16.762], [2.987, 5.977, 16.504], [-1.7, 3.244, 16.527], [0.31, 7.254, 16.766], [-3.629, 9.29, 15.211], [-5.678, 5.319, 15.185], [1.629, 6.646, 15.21], [-0.306, 2.649, 15.185], [-0.998, 7.97, 15.192], [-2.997, 3.978, 15.246], [-1.994, 5.948, 14.947], [-0.0, 9.979, 14.948], [-4.643, 7.305, 14.936], [-2.634, 11.274, 14.922], [0.642, 4.657, 14.922], [2.649, 8.63, 14.936], [-5.313, 2.656, 13.265], [-3.32, 6.641, 13.265], [0.0, 0.0, 13.265], [1.992, 3.984, 13.265], [-2.656, 1.328, 13.265], [-0.664, 5.313, 13.265], [0.332, 7.305, 13.566], [-1.66, 3.32, 13.566], [-2.324, 8.633, 13.566], [-4.316, 4.648, 13.566], [2.988, 5.977, 13.566], [0.996, 1.992, 13.566], [-2.988, 3.984, 11.937], [-0.996, 7.969, 11.937], [-5.645, 5.313, 11.937], [-3.652, 9.297, 11.937], [-0.332, 2.656, 11.937], [1.66, 6.641, 11.937], [2.656, 8.633, 11.622], [0.664, 4.648, 11.622], [0.0, 9.961, 11.622], [-1.992, 5.977, 11.622], [-2.656, 11.289, 11.622], [-4.648, 7.305, 11.622], [-0.664, 5.313, 10.063], [1.328, 9.297, 10.063], [-3.32, 6.641, 10.063], [-1.328, 10.625, 10.063], [1.992, 3.984, 10.063], [3.984, 7.969, 10.063], [0.996, 1.992, 10.257], [2.988, 5.977, 10.257], [-1.66, 3.32, 10.257], [0.332, 7.305, 10.257], [-4.316, 4.648, 10.257], [-2.324, 8.633, 10.257], [1.66, 6.641, 8.511], [-0.332, 2.656, 8.511], [-0.996, 7.969, 8.511], [-2.988, 3.984, 8.511], [-3.652, 9.297, 8.511], [-5.645, 5.313, 8.511], [-4.648, 7.305, 8.518], [-2.656, 11.289, 8.518], [0.664, 4.648, 8.518], [2.656, 8.633, 8.518], [-1.992, 5.977, 8.518], [0.0, 9.961, 8.518], [3.984, 7.969, 7.06], [1.992, 3.984, 7.06], [1.328, 9.297, 7.06], [-0.664, 5.313, 7.06], [-1.328, 10.625, 7.06], [-3.32, 6.641, 7.06], [-2.324, 8.633, 7.0], [-4.316, 4.648, 7.0], [2.988, 5.977, 7.0], [0.996, 1.992, 7.0], [0.332, 7.305, 7.0], [-1.66, 3.32, 7.0]]}, "structure_after_dft": {"cell_A": [[3.984, 7.969, 0.0], [-7.969, 3.984, 0.0], [0.0, 0.0, 32.799]], "symbols": ["Bi", "I", "Bi", "O", "O", "I", "Bi", "I", "Bi", "O", "O", "I", "Bi", "I", "Bi", "O", "O", "I", "Bi", "I", "Bi", "O", "O", "I", "Bi", "I", "Bi", "O", "O", "I", "Ta", "Ta", "Ta", "Ta", "Ta", "Ta", "N", "N", "N", "N", "N", "N", "Ta", "Ta", "Ta", "Ta", "Ta", "Ta", "N", "N", "N", "N", "N", "N", "Ta", "Ta", "Ta", "Ta", "Ta", "Ta", "N", "N", "N", "N", "N", "N", "Ta", "Ta", "Ta", "Ta", "Ta", "Ta", "N", "N", "N", "N", "N", "N", "Ta", "Ta", "Ta", "Ta", "Ta", "Ta", "N", "N", "N", "N", "N", "N", "Ta", "Ta", "Ta", "Ta", "Ta", "Ta", "N", "N", "N", "N", "N", "N", "Ta", "Ta", "Ta", "Ta", "Ta", "Ta", "N", "N", "N", "N", "N", "N"], "positions_A": [[-4.998, 4.025, 23.819], [-2.976, 5.98, 25.65], [-2.912, 5.944, 21.376], [-5.025, 5.954, 22.53], [-2.989, 3.989, 22.605], [-5.18, 3.713, 19.272], [-4.976, 7.963, 23.81], [-2.99, 9.956, 25.642], [-2.996, 9.944, 21.394], [-4.981, 9.966, 22.62], [-3.018, 7.94, 22.58], [-4.737, 7.684, 19.003], [-1.001, 0.016, 23.81], [0.996, 1.997, 25.681], [0.996, 1.998, 21.373], [-0.953, 2.025, 22.53], [0.973, 0.013, 22.526], [-1.239, 0.29, 19.004], [-0.98, 3.954, 23.819], [0.997, 5.993, 25.642], [1.003, 6.003, 21.394], [-0.971, 5.95, 22.571], [1.018, 3.982, 22.526], [-0.798, 4.263, 19.272], [-0.996, 7.974, 23.827], [0.983, 9.968, 25.65], [0.919, 10.004, 21.375], [-1.022, 9.997, 22.57], [1.025, 8.007, 22.58], [-0.996, 7.973, 19.723], [1.879, 3.788, 16.514], [0.113, 0.197, 16.514], [-0.578, 5.464, 16.6], [-2.766, 1.072, 16.56], [-3.211, 6.897, 16.56], [-5.398, 2.506, 16.6], [-4.285, 4.709, 16.481], [-2.305, 8.694, 16.841], [0.996, 1.993, 16.845], [2.988, 5.977, 16.436], [-1.691, 3.261, 16.481], [0.312, 7.244, 16.841], [-3.61, 9.275, 15.23], [-5.681, 5.337, 15.21], [1.618, 6.663, 15.23], [-0.296, 2.632, 15.21], [-0.996, 7.969, 15.18], [-2.989, 3.984, 15.271], [-1.993, 5.922, 14.979], [0.001, 10.016, 14.979], [-4.643, 7.307, 14.952], [-2.624, 11.269, 14.957], [0.632, 4.669, 14.957], [2.65, 8.631, 14.953], [-5.313, 2.656, 13.279], [-3.32, 6.641, 13.279], [0.0, 0.0, 13.279], [1.992, 3.984, 13.279], [-2.656, 1.328, 13.279], [-0.664, 5.313, 13.279], [0.332, 7.305, 13.566], [-1.66, 3.32, 13.566], [-2.324, 8.633, 13.566], [-4.316, 4.648, 13.566], [2.988, 5.977, 13.566], [0.996, 1.992, 13.566], [-2.988, 3.984, 11.938], [-0.996, 7.969, 11.938], [-5.645, 5.313, 11.938], [-3.652, 9.297, 11.938], [-0.332, 2.656, 11.938], [1.66, 6.641, 11.938], [2.656, 8.633, 11.684], [0.664, 4.648, 11.684], [0.0, 9.961, 11.684], [-1.992, 5.977, 11.684], [-2.656, 11.289, 11.684], [-4.648, 7.305, 11.684], [-0.664, 5.313, 10.15], [1.328, 9.297, 10.15], [-3.32, 6.641, 10.15], [-1.328, 10.625, 10.15], [1.992, 3.984, 10.15], [3.984, 7.969, 10.15], [0.996, 1.992, 10.278], [2.988, 5.977, 10.278], [-1.66, 3.32, 10.278], [0.332, 7.305, 10.278], [-4.316, 4.648, 10.278], [-2.324, 8.633, 10.278], [1.66, 6.641, 8.555], [-0.332, 2.656, 8.555], [-0.996, 7.969, 8.555], [-2.988, 3.984, 8.555], [-3.652, 9.297, 8.555], [-5.645, 5.313, 8.555], [-4.648, 7.305, 8.598], [-2.656, 11.289, 8.598], [0.664, 4.648, 8.598], [2.656, 8.633, 8.598], [-1.992, 5.977, 8.598], [0.0, 9.961, 8.598], [3.984, 7.969, 7.136], [1.992, 3.984, 7.136], [1.328, 9.297, 7.136], [-0.664, 5.313, 7.136], [-1.328, 10.625, 7.136], [-3.32, 6.641, 7.136], [-2.324, 8.633, 7.042], [-4.316, 4.648, 7.042], [2.988, 5.977, 7.042], [0.996, 1.992, 7.042], [0.332, 7.305, 7.042], [-1.66, 3.32, 7.042]]}}], "notes_on_the_results": {"why_null": "Values of work_function_of_slab_underside_eV and vacuum_level_change_on_adding_sheet_eV that aren't known to be sound are left out.", "notes": ["in the first cell, the slab has buckled inside, so that in one of its inner planes, which was built flat, two elements lie 0.28 Å apart in height", "in the first cell, the atoms of the sheet's lowest plane lie from 2.40 to 3.13 Å over the contact's top plane, and the barriers are means over places that differ by up to 0.09 eV", "in the second cell, the slab has buckled inside, so that in one of its inner planes, which was built flat, two elements lie 0.29 Å apart in height", "in the second cell, the atoms of the sheet's lowest plane lie from 2.40 to 3.12 Å over the contact's top plane, and the barriers are means over places that differ by up to 0.10 eV", "in the slab's own method the sheet's conduction edge lies at −0.59 eV from the Fermi level, so with 0.1 eV of smearing electrons enter that band and hold the Fermi level there; the electron barrier uses HSE06's edge with its spin–orbit shift, which lies at −0.16 eV from that one", "a negative electron barrier means that there is none, and its size is overstated, by up to 0.16 eV, since in the slab's own method, which has no spin–orbit coupling, that band begins to fill so much later", "a bond in the sheet has changed by over 10%, so the barriers only say where the free sheet's edges would lie"]}, "run_times": ["starting structure from the learned potential PET-MAD, 2 runs (102 to 114 atoms): 67 to 135 s each on 16 vCPUs (AMD EPYC).", "r²SCAN+rVV10 relaxation in our DFT code, 2 runs (102 to 114 atoms): 417 to 481 s each on 60 vCPUs (AMD EPYC, Intel Xeon).", "r²SCAN+rVV10 single point in our DFT code, 2 runs (102 to 114 atoms): 186 to 259 s each on 60 vCPUs (Intel Xeon).", "r²SCAN+rVV10 single points on the whole and its two parts in our DFT code, 2 runs (102 to 114 atoms): 152 to 231 s each on 60 vCPUs (AMD EPYC, Intel Xeon).", "HSE06 run on the free sheet of BiOI for its spin–orbit shifts, without the coupling, started from r²SCAN, in our DFT code (6 atoms): 30 s on 16 vCPUs (Intel Xeon).", "HSE06 run on the free sheet of BiOI for its spin–orbit shifts, with the coupling, started from r²SCAN, in our DFT code (6 atoms): 369 s on 16 vCPUs (Intel Xeon)."]}